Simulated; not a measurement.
{"formula": "Cs4RbAt5", "space_group": "Immm", "property": "electric field gradients and quadrupole couplings", "method": {"name": "r²SCAN+rVV10", "program": "dft", "known_error": "In our tests on 74 crystals, 83 quadrupole couplings of various elements lay typically 10% from the measured ones, and within 25% four times in five, though small ones can be far off."}, "notes": ["The gradients are for atoms at rest. Vzz is the tensor's principal value of largest size. A coupling is the size of eQVzz/h, for the isotope's tabulated quadrupole moment Q (Stone, IAEA, INDC(NDS)-0833, 2021). A site's number counts its element's sites in the structure's order.", "Spin–orbit coupling is left out, which can move the gradients at and beside At. In our tests it moved some heavy elements' by next to nothing, and Bi's in Bi₂Se₃ by over half.", "We haven't compared a gradient at At1, At2 and At3 with measurement, so the known error doesn't cover it.", "The remaining notes are on the crystal's structure and ground state.", "Nearly all the compounds of At from which the hull is built are copies of like elements' compounds, so a missing competing phase is likelier than usual.", "Spin–orbit coupling, left out unless a result names it, is strong in At. In our r²SCAN tests it raised four astatides' formation energies by 0.2 eV per At atom, lowered KAtF₄'s by as much, and narrowed the astatides' gaps by up to 0.9 eV.", "The gap in r²SCAN+rVV10 is typically 20 to 30% too narrow, by our tests.", "With spin–orbit coupling a gap in r²SCAN+rVV10 is usually too narrow, so it needn't be nearer the real one than the gap without."], "caution": "Some of these results are doubtful; see the notes after them.", "values": {"sites": {"Cs1": {"Vzz_1e21_V_per_m2": 0.55, "asymmetry": 0.75, "isotope": "133Cs", "quadrupole_coupling_size_MHz": 0.046, "highest_NQR_line_MHz": 0.009}, "Cs2": {"Vzz_1e21_V_per_m2": -0.28, "asymmetry": 0.81, "isotope": "133Cs", "quadrupole_coupling_size_MHz": 0.023, "highest_NQR_line_MHz": 0.005}, "Rb": {"Vzz_1e21_V_per_m2": -0.85, "asymmetry": 0.92, "Vzz_axis": "along a", "isotope": "87Rb", "quadrupole_coupling_size_MHz": 2.75, "highest_NQR_line_MHz": 1.56}, "At1": {"Vzz_1e21_V_per_m2": 7.03, "asymmetry": 0.39}, "At2": {"Vzz_1e21_V_per_m2": -3.11, "asymmetry": 0.91}, "At3": {"Vzz_1e21_V_per_m2": 0.82, "asymmetry": 0.06}}}, "structure": {"cell": {"a": 5.477, "b": 7.771, "c": 27.474}, "sites": [["Cs", "4i", 0, 0, 0.1966], ["Cs", "4i", 0, 0, 0.3999], ["Rb", "2a", 0, 0, 0], ["At", "2d", 0.5, 0, 0.5], ["At", "4j", 0.5, 0, 0.0941], ["At", "4j", 0.5, 0, 0.2981]], "relaxed_in": "r²SCAN+rVV10", "starting_structure": "a guess, made by putting other elements into another crystal's structure, with its cell estimated from like compounds, by learned potentials and a fit to DFT's volumes"}, "ground_state": {"method": "r²SCAN+rVV10", "program": "dft", "energy_above_hull_meV_per_atom": 36, "magnetic_order": "none"}, "notes_on_the_results": {"notes": ["Where the asymmetry is near 1, Vzz's sign and axis say little."]}, "run_times": {"this_property": ["r²SCAN+rVV10 single point with electric field gradients (10 atoms, 80 k-points): 51 s on 4 vCPUs (Intel Xeon)."]}}